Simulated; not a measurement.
{"formula": "Zn2Sn2Sb3P", "space_group": "C2", "property": "lattice thermal conductivity", "of": {"temperature_K": 300}, "method": {"name": "the phonons' Boltzmann equation with three-phonon, four-phonon and isotope scattering, and wave-like tunnelling between branches, on forces from r²SCAN+rVV10", "program": "The DFT code, phono3py 4.13 and FourPhonon 1.3, with our own scripts for the force constants", "known_error": "In our test of r²SCAN near 300 K on 44 crystals that are bonded in three dimensions, it lay typically 13% above single crystals' measured values and 50% above polycrystals', and one in ten was off by a factor of 2."}, "notes": ["Sb and P are ordered here on sites with like surroundings, over which a real sample may mix them at random. The conductivity is the ordered model's. Scattering by disorder is left out, so the disordered alloy's may be several times lower, above all where it mixes unlike masses.", "The conductivity is a mean over directions, for the perfect lattice as it is at 0 K, whether or not that survives to this temperature.", "The force constants were fitted to the forces in 178 randomly displaced supercells, with Born charges found by perturbation theory with r²SCAN.", "The strongest bonds set the cubic forces' share, which says little of a loosely held atom.", "The carriers' medians are weighted by the heat that each mode carries, and that of the free path needn't be the product of the other two. These medians follow whichever modes still carry the heat, so more scattering can raise them.", "Branches are counted from the lowest at each wavevector.", "The phonons' mesh has 1,210 wavevectors, and a listed mode's share of the heat is that of all its equivalent wavevectors together. The modes nearest Γ also stand for the longer waves that the mesh misses, so their shares, and those of the lowest frequencies, depend on the mesh.", "Tunnelling between branches is in the conductivity, and is left out of the shares of the heat and of the medians.", "The grains' walls are taken to scatter every phonon. The values by axis within one grain have the bulk crystal's tunnelling.", "An element's sites are numbered in the order in which the structure lists them.", "Wavevectors q are in the reciprocal axes of the conventional cell.", "The values leave out spin–orbit coupling.", "The remaining notes are on the crystal's structure and ground state.", "The ground state's two gaps alone don't show whether spin–orbit coupling has inverted the bands.", "With spin–orbit coupling a gap in r²SCAN+rVV10 is usually too narrow, unless the bands are inverted, so it needn't be nearer the real one than the gap without."], "caution": "The crystal's structure or ground state is in some doubt; see the notes after the results.", "structure": {"cell": {"a": 13.663, "b": 6.126, "c": 6.108, "beta": 116.38}, "sites": [["Zn", "4c", 0.1148, 0, 0.8399], ["Sn", "4c", 0.1212, 0.4611, 0.3856], ["Sb", "2a", 0, 0.7525, 0], ["Sb", "4c", 0.2494, 0.7282, 0.7824], ["P", "2b", 0, 0.2131, 0.5]], "relaxed_in": "r²SCAN+rVV10", "starting_structure": "a calculated one from the Open Quantum Materials Database"}, "values": {"conductivity_W_per_m_K": 10, "conductivity_by_axis_W_per_m_K": {"a": 10, "b": 11, "c": 10}, "isotopically_pure_conductivity_W_per_m_K": 11, "conductivity_in_100_nm_grains_W_per_m_K": 4.5, "conductivity_by_axis_within_one_100_nm_grain_W_per_m_K": {"a": 4.1, "b": 4.8, "c": 4.7}, "frequency_below_which_heat_is_carried_in_100_nm_grains_cm-1": {"50%": 50, "90%": 102}, "percent_of_heat_by_the_lowest_three_branches_in_100_nm_grains": 53, "lattice_thermal_diffusivity_mm2_per_s": 7.7, "isochoric_heat_capacity_MJ_per_m3_K": 1.37, "heat_carriers": {"median_free_path_nm": 180, "median_speed_km_per_s": 2.0, "median_lifetime_ps": 85, "percent_of_heat_capacity_that_carries_half_the_heat": 1.0}, "frequency_below_which_heat_is_carried_cm-1": {"50%": 36, "90%": 78}, "percent_of_heat_by_frequency_cm-1": {"0 to 20": 17, "20 to 30": 19, "30 to 40": 22, "40 to 50": 16, "50 to 60": 6, "60 to 70": 7, "70 to 80": 4, "80 to 90": 2, "90 to 100": 3, "over 100": 5}, "percent_of_heat_by_branch": {"1": 28, "2": 25, "3": 23, "4": 3, "5": 3, "6": 4, "7 to 24": 15}, "modes_that_carry_the_most_heat": [{"branch": 3, "at": "q = (1/5, 0, 0)", "equivalent_wavevectors": 2, "frequency_cm-1": 21, "speed_km_per_s": 3.8, "lifetime_ps": 290, "percent_of_heat": 2.2}, {"branch": 3, "at": "q = (0, 1/11, 0)", "equivalent_wavevectors": 2, "frequency_cm-1": 19, "speed_km_per_s": 3.8, "lifetime_ps": 290, "percent_of_heat": 2.1}, {"branch": 3, "at": "q = (1/5, 1/11, 0)", "equivalent_wavevectors": 4, "frequency_cm-1": 31, "speed_km_per_s": 4.0, "lifetime_ps": 140, "percent_of_heat": 1.9}, {"branch": 3, "at": "q = (0, 0, 1/11)", "equivalent_wavevectors": 2, "frequency_cm-1": 22, "speed_km_per_s": 4.0, "lifetime_ps": 220, "percent_of_heat": 1.9}, {"branch": 3, "at": "q = (0, 1/11, 1/11)", "equivalent_wavevectors": 4, "frequency_cm-1": 32, "speed_km_per_s": 4.1, "lifetime_ps": 120, "percent_of_heat": 1.9}, {"branch": 3, "at": "q = (1/5, 0, −1/11)", "equivalent_wavevectors": 2, "frequency_cm-1": 24, "speed_km_per_s": 4.0, "lifetime_ps": 200, "percent_of_heat": 1.7}, {"branch": 3, "at": "q = (1/5, 1/11, −1/11)", "equivalent_wavevectors": 4, "frequency_cm-1": 33, "speed_km_per_s": 4.2, "lifetime_ps": 94, "percent_of_heat": 1.5}, {"branch": 1, "at": "q = (0, 0, 1/11)", "equivalent_wavevectors": 2, "frequency_cm-1": 11, "speed_km_per_s": 2.4, "lifetime_ps": 460, "percent_of_heat": 1.4}], "heat_capacity_weighted_anharmonic_linewidth_percent_of_frequency": 0.79, "cubic_forces_at_classical_thermal_displacements_percent_of_harmonic": 18, "four_phonon_percent_of_heat_carrying_phonons_scattering": 13, "tunnelling_percent_of_conductivity": 1}, "ground_state": {"method": "r²SCAN+rVV10", "program": "dft", "energy_above_hull_meV_per_atom": 21, "magnetic_order": "none"}, "notes_on_the_results": {"notes": ["The conductivity would be 16% higher without four-phonon scattering, and 1% lower in the relaxation-time approximation.", "Our own correction for the longest sound waves, which phono3py's mesh samples poorly, gives 12% of the conductivity.", "By the fitted force constants, the lowest optical mode at Γ is 52 cm⁻¹, with 45% of its kinetic energy on Sb (23% on Sb1 and 22% on Sb2), 30% on Sn and 23% on Zn; and the lowest mode of the waves that double the cell, at q = (1/2, 1/2, 1/2), is 39 cm⁻¹, with 56% of its kinetic energy on Sb (55% on Sb2), 29% on Sn and 15% on Zn. Under 40 cm⁻¹ the fit can be off by tens of cm⁻¹, and can hide a weak instability.", "A separate calculation of its harmonic spectrum, by frozen waves, found no imaginary mode at its own wavevectors.", "The remaining notes are on the crystal's structure and ground state.", "In r²SCAN+rVV10, a gap as narrow as this crystal's is often half the real one, or less."]}, "run_times": {"this_property": ["Drawing of randomly displaced supercells: 1 s on 4 vCPUs (AMD EPYC).", "r²SCAN+rVV10 single point, 90 runs: from 22 s (32 atoms, 16 k-points) to 3.4 min (40 atoms, 24 k-points) on 4 vCPUs, summing to 1.8 h.", "r²SCAN+rVV10 single point, 12 runs: from 3 s (32 atoms, 24 k-points) to 4 s (40 atoms, 36 k-points) on one H100 GPU, summing to 43 s.", "r²SCAN+rVV10 single point, 80 runs: from 12 s (24 atoms, 32 k-points) to 2.1 min (40 atoms, 3×3×3 k-mesh) on 16 vCPUs, summing to 35 min.", "r²SCAN DFPT permittivity and Born charges with their ground state (8 atoms, 200 k-points, further k-points of its own for the field's response): 23 min on 4 vCPUs (Intel Xeon Platinum 8375C).", "phono3py and FourPhonon, phonon Boltzmann transport with three-phonon scattering and randomly sampled four-phonon processes, after a fit of force constants to given forces (8 atoms, 1,210 three-phonon q-points): 4.8 min on 16 vCPUs (Intel Xeon).", "Together these used 19 vCPU-hours and 43 s of an H100."]}}